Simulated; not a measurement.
{"formula": "SrCa2Au2", "space_group": "Cmc2_1", "property": "relaxed structure and formation energy", "method": {"name": "r²SCAN", "program": "dft", "known_error": "On alloys and other crystals with few anions or none in our tests, it missed measured formation enthalpies by 0.05 eV per atom and volumes by 1.5% on average. Its competing phases and elements may have used any of our builds. Put on one zero, their energies agreed within 0.13 meV per atom in nine of ten, but about one magnetic run in fifty ended in another state."}, "notes": ["The values with spin–orbit coupling rest on a further run, with no atom moved. All the others leave it out.", "The hull is built from a list of measured and predicted phases of these elements, in the same method. Most of those were relaxed by a learned potential and then loosely by DFT, which in a few left the potential's cell as it was.", "In our tests the cohesive energies of 22 transition metals missed by 0.4 eV per atom on average, and a compound carries its elements' errors in proportion.", "The states at the Fermi level are averaged over about 0.1 eV.", "A label such as Ca1 counts that element's sites, in the structure's order.", "The formation energy is relative to fcc Sr (ferromagnetic in r²SCAN, unlike the real metal; the moments lower that metal by about 8 meV per Sr atom), fcc Ca and fcc Au.", "Our list of phases has no other structure of this formula, so none was compared."], "structure": {"cell": {"a": 4.251, "b": 14.524, "c": 9.858}, "sites": [["Sr", "4a", 0, 0.1053, 0], ["Ca", "4a", 0, 0.1768, 0.3673], ["Ca", "4a", 0, 0.3922, 0.1534], ["Au", "4a", 0, 0.2548, 0.6639], ["Au", "4a", 0, 0.4653, 0.8666]], "relaxed_in": "r²SCAN", "before_relaxation": {"source": "a calculated one from the Alexandria database", "space_group": "Cmc2_1", "cell": {"a": 4.254, "b": 14.586, "c": 10.052}, "sites": [["Sr", "4a", 0, 0.1097, 0], ["Ca", "4a", 0, 0.1751, 0.3689], ["Ca", "4a", 0, 0.394, 0.1568], ["Au", "4a", 0, 0.2539, 0.6652], ["Au", "4a", 0, 0.4692, 0.8764]]}}, "values": {"formation_energy_eV_per_atom": -0.677, "energy_above_hull_meV_per_atom": 58, "cohesive_energy_eV_per_atom": 3.24, "band_gap_eV": 0.0, "states_at_fermi_level_per_eV_per_atom": 0.53, "unenhanced_sommerfeld_coefficient_mJ_per_K2_per_mol_of_atoms": 1.25, "density_g_per_cm3": 6.13, "volume_Å3_per_atom": 30.44, "magnetic_order": "none", "formation_energy_with_spin_orbit_eV_per_atom": -0.686, "band_gap_with_spin_orbit_eV": 0.0, "states_at_fermi_level_with_spin_orbit_per_eV_per_atom": 0.55, "dimensions_of_bonding": 3, "is_polar": true, "nearest_neighbours_Å": {"Ca–Au": 2.95, "Sr–Au": 3.22}, "neighbours": {"Sr": "5 Au (2 at 3.22, 2 at 3.36 and 1 at 3.96 Å) and 7 Ca at 3.77 to 4.05 Å", "Ca1": "5 Au (2 at 2.96, 2 at 3.09 and 1 at 3.14 Å), 3 Ca (2 at 3.67 and 1 at 3.77 Å) and 3 Sr (1 at 3.77 and 2 at 4.03 Å)", "Ca2": "4 Au (1 at 2.95 and 3 at 3.02 Å), 3 Ca (2 at 3.67 and 1 at 3.77 Å) and 4 Sr (2 at 4.02 and 2 at 4.05 Å)", "Au1": "5 Ca (2 at 3.02, 2 at 3.09 and 1 at 3.14 Å), 3 Sr (2 at 3.36 and 1 at 3.96 Å) and 1 Au at 3.65 Å", "Au2": "4 Ca (1 at 2.95, 2 at 2.96 and 1 at 3.02 Å) and 2 Sr at 3.22 Å"}, "lowest_mixture_of_other_formulas": [{"formula": "Sr2Ca3Au4", "space_group": "P2_1/c", "share_of_atoms": 0.654, "formation_energy_eV_per_atom": -0.801, "structure_is_from": "Alexandria"}, {"formula": "Ca7Au3", "space_group": "Pnma", "share_of_atoms": 0.182, "formation_energy_eV_per_atom": -0.596, "structure_is_by_analogy": true}, {"formula": "SrCaAu", "space_group": "Pbca", "share_of_atoms": 0.164, "formation_energy_eV_per_atom": -0.623, "structure_is_from": "Alexandria"}], "energy_above_that_mixture_meV_per_atom": 58}, "notes_on_the_results": {"notes": ["DFT reaches this structure both by itself and after a learned potential has taken the relaxation's first steps. No distortion of lower symmetry was looked for, except any that an order of spins or orbitals brings, so the crystal may be unstable against one.", "The Ca₇Au₃ in the mixture lies 2 meV per atom below a measured form, which is in space group Pbca (COD 1510484).", "No lower state came from starting with parallel spins."]}, "run_times": {"relaxation_and_ground_state": ["The learned potential PET-MAD, first guess at the structure, which DFT may not use (10 atoms): 10 s on 4 vCPUs (Intel Xeon).", "r²SCAN single point, 6 runs (10 atoms): from 17 s (120 k-points, light settings) to 62 s (288 k-points) on 4 vCPUs (Intel Xeon), summing to 4.4 min.", "r²SCAN relaxation, 3 runs (10 atoms): from 10 s (81 k-points, 3 steps) to 24 s (144 k-points, 6 steps) on 16 vCPUs (Intel Xeon), summing to 49 s.", "r²SCAN single point with band energies (10 atoms, 144 k-points, bands at 160 k-points): 27 s on 16 vCPUs (Intel Xeon).", "r²SCAN single point with density of states (10 atoms, 81 k-points, 648-point k-mesh for the density of states): 23 s on 16 vCPUs (Intel Xeon).", "r²SCAN+SOC single point with density of states (10 atoms, 81 k-points, 648-point k-mesh for the density of states): 1.7 min on 16 vCPUs (Intel Xeon).", "Together these used 72 vCPU-minutes."]}}